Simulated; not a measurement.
{"formula": "As2Te3", "space_group": "C2/m", "property": "point defect", "of": {"defect": "Ta on As's site", "site": ["As", "4i", 0.295, 0, 0.8586]}, "method": {"name": "HSE06 supercell at one k-point, with the atoms relaxed from where r²SCAN+rVV10 left them after a search in PBEsol, and corrected for its size", "program": "VASP 6.6.1, with our DFT code for the band gap and the permittivities, and pydefect 0.10.1 for the correction", "known_error": "Twelve levels of V to Ni in five semiconductors, none an oxide or halide, lay 0.2 eV too near the valence band on average and up to 0.75; those tests had no relaxation in the hybrid and no 4d or 5d guest. This method failed a later check on impurities of many sorts, though it would have passed without the cases in Ge. It missed 11 of 52 measured levels, and we allowed at most a fifth. With each missed one put at a band edge, it was off by 17% of the gap on average, and a guess of mid-gap by 24%. That leaves out 54 more, which it hadn't settled or hadn't been run for. Of the 33 in hosts other than Ge it missed 2, and was off by 9%, against that guess's 24%."}, "notes": ["Each charge's spin was chosen at a k-point that splits degenerate levels, and in PBEsol unless another came close there, so a higher one may be the true one. Only the nearest neighbours are listed, so longer bonds may be left out. An element's sites are numbered in the order in which the structure lists them.", "Spin–orbit coupling is left out, though it is strong in the 5d shell of Ta, so any level or spin that involves that shell is less sure.", "The remaining notes are on the crystal's structure and ground state.", "Without spin–orbit coupling, a narrow gap in r²SCAN+rVV10 of a compound of Sb, Te, Hg or Tl can be too wide as well as too narrow.", "With spin–orbit coupling a gap in r²SCAN+rVV10 is usually too narrow, so it needn't be nearer the real one than the gap without."], "caution": "Some of these results are doubtful; see the notes after them.", "structure": {"cell": {"a": 14.624, "b": 4.022, "c": 9.994, "beta": 94.77}, "sites": [["As", "4i", 0.1179, 0, 0.4386], ["As", "4i", 0.295, 0, 0.8586], ["Te", "4i", 0.1284, 0, 0.9681], ["Te", "4i", 0.2787, 0, 0.336], ["Te", "4i", 0.465, 0, 0.712]], "relaxed_in": "r²SCAN+rVV10", "starting_structure": "a measured one from the Crystallography Open Database"}, "values": {"stable_charges": null, "transition_levels": null}, "ground_state": {"method": "r²SCAN+rVV10", "program": "our DFT code", "energy_above_hull_meV_per_atom": 0, "magnetic_order": "none"}, "notes_on_the_results": {"notes": ["Charges from +2 to −4 were calculated, in a supercell of 50 atoms whose images lie 10.0 Å apart. There, at one mean-value k-point, away from Γ, VASP relaxed 75 defect structures with PBEsol, and then, with r²SCAN+rVV10, the best at each charge that the defect held. A relaxation stops, often at its first step in the second functional, once it is predicted to gain under 4 meV more in the first or 8 meV in the second, and that gain is counted. One that runs out of steps may have up to 50 meV left. The size correction (after Kumagai and Oba) uses a static permittivity of 21 to 137 by axis. Each of two sites of As had its own search through the charges. The numbers here are for the site As2, on which the defect costs least in PBEsol at a charge of +2.", "The defect's levels aren't settled, since at a charge of −2 the whole cell rearranged. Started from the same rearrangement, the perfect supercell gains nothing that matters in PBEsol, so the rearrangement is the defect's own, and reaches too far for this cell. The study goes on without counting those runs of the defect, so none of the numbers below is settled.", "VASP then relaxed the perfect cell and eight of the defect's structures in HSE06, on the same lattice but without dispersion forces. The perfect cell's atoms moved by up to 0.05 Å, which gained 0.10 eV, and the defect's structures were given the same moves beforehand. The valence-band top is the perfect cell's highest level, moved by r²SCAN's step from its k-point to the true top. The gap of 0.74 eV is HSE06's by our DFT code on r²SCAN's structure, less the 0.02 eV by which relaxing narrowed it at the cell's k-point. These values leave out spin–orbit coupling, which narrows the ground state's gap by 0.14 eV.", "As the Fermi level rises through the gap, the defect's charge goes from +2 to 0, then −1. (+2/0) lies 0.53 eV above the valence-band top and 0.21 eV below the conduction-band bottom. It takes more than one electron at once (negative U), and there the charge +1 lies 0.12 eV higher. (0/−1) lies 0.69 eV above the valence-band top and 0.05 eV below the conduction-band bottom.", "Counting from the valence-band top, the study from r²SCAN+rVV10's energies, in HSE06's gap of 0.76 eV on r²SCAN's structure, has (+2/0) at 0.53 eV; (0/−1) at 0.66 eV; (−1/−2) at 0.73 eV.", "At a charge of +2, it has 6 Te at 2.60 to 2.85 Å, where As had 6 Te at 2.73 to 2.97 Å. At a charge of 0, it has 1 As at 2.70 Å and 6 Te at 2.74 to 2.90 Å, where As had 6 Te at 2.73 to 2.97 Å, and lies 0.6 Å off the site. At a charge of −1, with one unpaired electron and 64% of the atoms' spin on one Ta, it has 1 As at 2.67 Å and 6 Te at 2.79 to 2.91 Å, where As had 6 Te at 2.73 to 2.97 Å, and lies 0.6 Å off the site.", "The defect's own relaxation in HSE06 gained 0.03 eV at +2, 0.03 eV at +1, 0.05 eV at 0, 0.06 eV at −1, 0.04 eV at −2 and 0.04 eV at −3.", "At a charge of 0 the defect can capture a hole from the valence-band top, which frees 0.41 eV. Its luminescence isn't settled, since its levels aren't, so these numbers are only for information. The atoms then move, by 5.7 amu^½ Å in mass-weighted distance, and give 0.27 eV to phonons, so the emission peaks at 0.14 eV. Of that relaxation, 0.04 eV is the correction for the cell's size, mostly for the ions' polarisation beyond it. The motion and its forces are only those within the cell. By the forces that set off that motion, the phonons' mean energy is 12 meV, and so the Huang–Rhys factor is 23. That makes the band 0.13 eV wide at half its height in the cold, and 0.28 eV at 300 K. The two states' parabolas cross 0.02 eV up, which is the classical barrier to capture without light. Any error in HSE06's gap passes into these energies. This capture is at the level (+1/0), 0.41 eV above the valence-band top and 0.33 eV below the conduction-band bottom. That isn't among the levels above, since the state at a charge of +1 misses being stable by 0.12 eV where it comes nearest. In that state, with one unpaired electron and 58% of the atoms' spin on two Te and one Ta, it has 6 Te at 2.70 to 2.91 Å and 1 As at 2.84 Å, where As had 6 Te at 2.73 to 2.97 Å, and lies 0.5 Å off the site, and one As atom has moved 0.7 Å away from the defect's site.", "At a charge of 0, −2 and −4 at least one starting structure didn't settle, or rearranged the whole cell, and is left out. Where Ta has a partly filled d or f shell, its levels are less sure, since its starting structures and spins come from semilocal functionals, and a hybrid too can misplace such a shell.", "The levels on the other site are only for information, and are from r²SCAN+rVV10's energies, counted from HSE06's valence-band top. On As1 it costs 0.85 eV more in mid-gap, and has (+2/−2) at 0.49 eV.", "These further numbers aren't settled. A state at a charge of −4 isn't counted, since a carrier is held only weakly or loosely, and a distortion that wasn't calculated might trap it. Another state at a charge of −2 isn't counted, since the whole cell rearranged before the hybrid's own relaxation. If they are counted, then by HSE06's own states, at +2, +1, 0, −1, −2, −3 and −4, (−1/−4) lies 0.03 eV below the conduction-band bottom, and the uncounted state at a charge of −2 misses being stable by 0.09 eV. The energy of so spread an electron depends on the cell. At its one k-point, the perfect crystal's lowest empty level lies 0.14 eV above the conduction-band bottom, and the electron gains up to 0.09 eV by exchange with itself.", "No functional gave this defect settled charges or levels, so there are none to compare."]}, "run_times": {"this_property": ["Our DFT code, r²SCAN single point, 2 runs (10 atoms): 6 s (40 k-points) and 16 s (120 k-points) on 4 vCPUs.", "Our DFT code, r²SCAN single point with band energies, 2 runs (10 atoms, 96 k-points): 3 s (bands at 26 k-points) and 3 s (bands at 141 k-points) on one H100 GPU.", "Our DFT code, r²SCAN single point with band energies, 2 runs (10 atoms, 96 k-points): 7 s (bands at 86 k-points) and 7 s (bands at 70 k-points) on 16 vCPUs (AMD EPYC).", "Our DFT code, r²SCAN single point with band energies (10 atoms, 81 k-points, bands at 4 k-points): 10 s on 4 vCPUs (Intel Xeon 6975P-C).", "Our DFT code, HSE06 single point with band energies (10 atoms, 60 k-points, bands at 12 k-points): 4.5 min on 16 vCPUs (AMD EPYC).", "Our DFT code, r²SCAN DFPT Γ-point phonons, permittivity and Born charges with their ground state (10 atoms, 120 k-points, 1,120-point k-mesh for the density and further k-points of its own for the field's response): 12 s on one H100 GPU.", "pydefect, finite-size charge corrections, 78 runs: 2 to 4 s each on 4 vCPUs, summing to 3.4 min.", "Its runs, timed or not, include those on the perfect crystal, and the semilocal search for the defect's structures."]}}